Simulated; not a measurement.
{"formula": "YTa(PO4)2(SO4)", "space_group": "Cc", "property": "relaxed structure and formation energy", "method": {"name": "r²SCAN", "program": "dft", "known_error": "On oxides and halides in our tests, it missed measured formation enthalpies by 0.07 eV per atom and volumes by 1% on average. Its competing phases and elements may have used any of our builds. Put on one zero, their energies agreed within 0.13 meV per atom in nine of ten, but about one magnetic run in fifty ended in another state."}, "notes": ["The values with spin–orbit coupling rest on a further run, with no atom moved. All the others leave it out.", "The hull is built from a list of measured and predicted phases of these elements, in the same method. Most of those were relaxed by a learned potential and then loosely by DFT, which in a few left the potential's cell as it was.", "In our tests the cohesive energies of 22 transition metals missed by 0.4 eV per atom on average, and a compound carries its elements' errors in proportion.", "A label such as P1 counts that element's sites, in the structure's order.", "Our list of phases has no other structure of this formula, so none was compared.", "The relaxed crystal is itself among the listed phases, one from the Materials Project.", "In a wide-gap oxide of Ti, V, Nb, Ta, Mo or W, the gap in r²SCAN is typically 0 to 15% below the measured edge of absorption, by our tests."], "structure": {"cell": {"a": 15.49, "b": 8.919, "c": 9.241, "beta": 124.73}, "sites": [["Y", "4a", -0.0028, 0.2492, -0.008], ["Ta", "4a", 0.2169, 0.2606, 0.6487], ["P", "4a", 0.127, 0.4715, 0.8352], ["P", "4a", 0.4659, 0.3663, 0.8308], ["S", "4a", 0.2442, 0.0811, 0.3408], ["O", "4a", 0.0519, 0.4377, 0.1772], ["O", "4a", 0.0778, 0.3578, 0.8857], ["O", "4a", 0.0671, 0.2121, 0.491], ["O", "4a", 0.1606, 0.1615, 0.1894], ["O", "4a", 0.2019, 0.4212, 0.4962], ["O", "4a", 0.2028, 0.3874, 0.7992], ["O", "4a", 0.2306, 0.084, 0.8046], ["O", "4a", 0.2407, 0.105, 0.4973], ["O", "4a", 0.345, 0.1248, 0.377], ["O", "4a", 0.3688, 0.2773, 0.7996], ["O", "4a", 0.4601, 0.4744, 0.3763], ["O", "4a", 0.4646, 0.3523, 0.6689]], "relaxed_in": "r²SCAN", "before_relaxation": {"source": "a calculated one from the Materials Project", "space_group": "Cc", "cell": {"a": 15.731, "b": 9.072, "c": 9.349, "beta": 124.94}, "sites": [["Y", "4a", 0, 0.2473, 0], ["Ta", "4a", 0.2157, 0.2612, 0.6539], ["P", "4a", 0.1214, 0.4672, 0.8354], ["P", "4a", 0.4654, 0.3729, 0.8329], ["S", "4a", 0.2496, 0.0863, 0.3366], ["O", "4a", 0.0547, 0.4403, 0.1759], ["O", "4a", 0.0655, 0.3562, 0.8729], ["O", "4a", 0.0686, 0.1989, 0.4973], ["O", "4a", 0.1612, 0.1535, 0.1788], ["O", "4a", 0.1908, 0.4272, 0.5004], ["O", "4a", 0.1991, 0.3765, 0.8087], ["O", "4a", 0.2446, 0.0792, 0.8084], ["O", "4a", 0.2474, 0.1148, 0.4913], ["O", "4a", 0.346, 0.138, 0.3632], ["O", "4a", 0.3665, 0.2893, 0.7994], ["O", "4a", 0.4578, 0.4679, 0.3717], ["O", "4a", 0.4659, 0.3502, 0.6745]]}}, "values": {"formation_energy_eV_per_atom": -2.592, "energy_above_hull_meV_per_atom": 36, "cohesive_energy_eV_per_atom": 5.88, "band_gap_eV": 3.66, "gap_is_direct": true, "least_direct_gap_eV": 3.66, "density_g_per_cm3": 3.52, "volume_Å3_per_atom": 15.43, "magnetic_order": "none", "formation_energy_with_spin_orbit_eV_per_atom": -2.591, "band_gap_with_spin_orbit_eV": 3.6, "least_direct_gap_with_spin_orbit_eV": 3.6, "dimensions_of_bonding": 3, "is_polar": true, "nearest_neighbours_Å": {"S–O": 1.44, "P–O": 1.49, "Ta–O": 1.9, "Y–O": 2.16}, "neighbours": {"Y": "6 O at 2.16 to 2.26 Å [YO₆ octahedron, angles 80 to 108°]", "Ta": "6 O at 1.90 to 2.15 Å [TaO₆ octahedron, uneven bonds, angles 86 to 95°]", "P1 and P2": "4 O at 1.49 to 1.58 Å", "S": "4 O at 1.44 to 1.50 Å", "O1, O2, O11 and O12": "1 P at 1.49 to 1.50 Å and 1 Y at 2.16 to 2.20 Å", "O3, O5, O6 and O10": "1 P at 1.58 Å and 1 Ta at 1.90 to 1.96 Å (P–O–Ta 144 to 157°)", "O4 and O9": "1 S at 1.44 to 1.45 Å and 1 Y at 2.26 Å", "O7 and O8": "1 S at 1.49 to 1.50 Å and 1 Ta at 2.06 to 2.15 Å (S–O–Ta 147 to 148°)"}, "lowest_mixture_of_other_formulas": [{"formula": "TaO(PO4)", "space_group": "Pnma", "share_of_atoms": 0.412, "formation_energy_eV_per_atom": -2.812, "structure_is_from": "the Materials Project"}, {"formula": "Y2(SO4)3", "space_group": "Pbcn", "share_of_atoms": 0.333, "formation_energy_eV_per_atom": -2.321, "structure_is_from": "the Materials Project"}, {"formula": "YP3O9", "space_group": "P2_1/m", "share_of_atoms": 0.255, "formation_energy_eV_per_atom": -2.734, "structure_is_from": "the Materials Project"}], "energy_above_that_mixture_meV_per_atom": 36}, "notes_on_the_results": {"notes": ["DFT reaches this structure both by itself and after a learned potential has taken the relaxation's first steps. No distortion of lower symmetry was looked for, except any that an order of spins or orbitals brings, so the crystal may be unstable against one.", "Through its 6 O, Y shares corners with 4 P and 2 S. Through its 6 O, Ta shares corners with 4 P and 2 S. Through its 4 O, each P shares corners with 2 Y and 2 Ta. Through its 4 O, S shares corners with 2 Y and 2 Ta.", "The formation energy is relative to hcp Y (ferromagnetic in r²SCAN, unlike the real metal; the moments lower that metal by about 40 meV per Y atom), bcc Ta, black P (measured enthalpies usually start from red P or else from white P, which lies higher), orthorhombic S₈ and O₂ molecules.", "No moments survive from a start with parallel spins.", "The band gap is direct, at the zone-boundary point k = (1, 0, 0). Here k is in the reciprocal axes of the conventional cell."]}, "run_times": {"relaxation_and_ground_state": ["The learned potential PET-MAD, first guess at the structure, which DFT may not use (34 atoms): 25 s on 4 vCPUs (AMD EPYC).", "r²SCAN single point, 4 runs (34 atoms): from 22 s (16 k-points) to 67 s (72 k-points) on 4 vCPUs (Intel Xeon 6975P-C), summing to 2.9 min.", "r²SCAN relaxation, 2 runs (34 atoms, 24 k-points): 28 s (8 steps) and 33 s (6 steps) on 16 vCPUs (AMD EPYC).", "r²SCAN relaxation (34 atoms, 16 k-points, 6 steps): 35 s on 4 vCPUs (Intel Xeon 6975P-C).", "r²SCAN single point with band energies (34 atoms, 24 k-points, bands at 65 k-points): 21 s on 16 vCPUs (AMD EPYC).", "r²SCAN single point with band energies (34 atoms, 24 k-points, bands at 21 k-points): 46 s on 4 vCPUs (AMD EPYC).", "r²SCAN+SOC single point with band energies (34 atoms, 16 k-points, bands at 10 k-points): 3.0 min on 4 vCPUs (Intel Xeon Platinum 8488C).", "Together these used 52 vCPU-minutes."]}}